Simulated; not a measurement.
{"formula": "MgZnSe2", "space_group": "P3m1", "property": "band gap under pressure", "method": {"name": "r²SCAN+rVV10, from cells of slightly less and more volume with the shape and atoms relaxed, at 0 K", "program": "dft", "known_error": "In our tests of r²SCAN on nine mostly stiff crystals without moments, the gap's dE/d ln V was on average 1.0 eV from the measured one and its dE/dP 7 meV per GPa, though a soft crystal's error per GPa can be many times that."}, "notes": ["The remaining notes are on the crystal's structure and ground state.", "The gap in r²SCAN+rVV10 is typically 20 to 30% too narrow, by our tests."], "caution": "The crystal's structure or ground state is in some doubt; see the notes after the results.", "values": {"gap_slope_with_pressure_meV_per_GPa": 66.4, "gap_slope_with_log_volume_eV": -3.84, "least_direct_gap_slope_with_log_volume_eV": -3.84, "hydrostatic_bulk_modulus_GPa": 57.8}, "structure": {"cell": {"a": 4.086, "c": 6.706}, "sites": [["Mg", "1a", 0, 0, 0], ["Zn", "1b", "1/3", "2/3", 0.4989], ["Se", "1a", 0, 0, 0.6157], ["Se", "1b", "1/3", "2/3", 0.1341]], "relaxed_in": "r²SCAN+rVV10", "starting_structure": "a calculated one from the Open Quantum Materials Database"}, "ground_state": {"method": "r²SCAN+rVV10", "program": "dft", "energy_above_hull_meV_per_atom": 33, "band_gap_eV": 2.24, "magnetic_order": "none"}, "notes_on_the_results": {"notes": ["With 2% less and more volume (steps of 0.02 in ln V), and the shape and atoms relaxed, the pressure changes by +1.21 and −1.11 GPa, which is a bulk modulus of 57.8 GPa. Each 1% of volume changes a by 0.35% and c by 0.30%.", "The r²SCAN+rVV10 gap changes by +77 meV when squeezed and by −76 meV when stretched, so dE/d ln V is −3.84 eV and dE/dP is 66.4 meV per GPa.", "The gap stays direct, so the least direct gap has nearly the same slope.", "The remaining notes are on the crystal's structure and ground state.", "Another structure of this formula, one from Alexandria in space group Pna2_1, lies 9 meV per atom below the crystal."]}, "run_times": {"this_property": ["r²SCAN+rVV10 relaxation in a fixed cell, 5 runs (4 atoms, 450 k-points): from 7 s (1 step) to 19 s (4 steps) on 4 vCPUs (AMD EPYC), summing to 61 s.", "r²SCAN+rVV10 single point with band energies, 3 runs (4 atoms, 144 k-points, bands at 46 k-points): 6 to 7 s each on 4 vCPUs (AMD EPYC), summing to 19 s.", "Together these used 5.3 vCPU-minutes."]}}